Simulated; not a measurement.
{"formula": "Li4P2O7", "space_group": "P2_1/c", "property": "elastic stiffness", "method": {"name": "r²SCAN, from the stresses under strains of about 1% with the atoms relaxed, at 0 K", "program": "dft", "known_error": "In our tests of r²SCAN on semiconductors and insulators without moments, the bulk modulus was typically 6% from the measured one (167 crystals), and the shear modulus 4%, mostly too high (57)."}, "notes": ["The constants are the independent ones, in Voigt's notation, with x along a and y in the plane of a and b.", "The first three moduli are a polycrystal's, as Hill's means of Reuss's and Voigt's bounds, and they give the sound speeds and the Debye temperature. The hydrostatic bulk modulus is a single crystal's, in the limit of zero pressure. The minimum conductivity is Cahill's estimate of what vibrations alone would carry in the same solid fully disordered, at high temperature, and isn't the crystal's.", "An elastically stable crystal can still have unstable vibrations.", "The remaining notes are on the crystal's structure and ground state.", "The gap in r²SCAN is typically 20 to 30% too narrow, by our tests."], "structure": {"cell": {"a": 5.172, "b": 13.865, "c": 9.413, "beta": 123.2}, "sites": [["Li", "4e", 0.1002, 0.1075, 0.4318], ["Li", "4e", 0.1447, 0.718, 0.9481], ["Li", "4e", 0.2573, 0.1745, 0.9532], ["Li", "4e", 0.2618, 0.5582, 0.4401], ["P", "4e", 0.4352, 0.0519, 0.2637], ["P", "4e", 0.4426, 0.6667, 0.7619], ["O", "4e", 0.1382, 0.0692, 0.255], ["O", "4e", 0.1444, 0.6886, 0.7488], ["O", "4e", 0.2796, 0.2214, 0.596], ["O", "4e", 0.2956, 0.6124, 0.1071], ["O", "4e", 0.3863, 0.0533, 0.088], ["O", "4e", 0.4083, 0.6705, 0.5904], ["O", "4e", 0.4495, 0.0574, 0.6642]], "relaxed_in": "r²SCAN", "starting_structure": "a measured one from the Crystallography Open Database"}, "values": {"bulk_modulus_GPa": 60.3, "shear_modulus_GPa": 33.2, "young_modulus_GPa": 84.2, "poisson_ratio": 0.27, "elastically_stable": true, "elastic_constants_GPa": {"C11": 112, "C12": 28.6, "C13": 51.8, "C22": 90.7, "C23": 34.9, "C33": 121, "C44": 31.7, "C55": 47.5, "C66": 23.2, "C15": 3.0, "C25": -0.4, "C35": 4.4, "C46": -2.8}, "density_g_per_cm3": 2.37, "hydrostatic_bulk_modulus_GPa": 59.2, "bulk_modulus_bounds_GPa": [59.2, 61.5], "shear_modulus_bounds_GPa": [32.1, 34.3], "universal_anisotropy_index": 0.39, "bulk_over_shear_modulus": 1.82, "young_moduli_along_x_y_z_GPa": [87.0, 78.5, 90.8], "linear_compressibilities_along_x_y_z_per_TPa": [5.19, 7.93, 3.79], "longitudinal_sound_speed_km_per_s": 6.64, "transverse_sound_speed_km_per_s": 3.74, "mean_sound_speed_km_per_s": 4.16, "debye_temperature_K": 560, "minimum_lattice_thermal_conductivity_W_per_m_K": 1.6}, "ground_state": {"method": "r²SCAN", "program": "dft", "energy_above_hull_meV_per_atom": 0, "magnetic_order": "none"}, "run_times": {"this_property": ["r²SCAN relaxation in a fixed cell for the elastic constants, 9 runs (52 atoms, 36 k-points): from 45 s (2 steps) to 78 s (6 steps) on 16 vCPUs (Intel Xeon), summing to 8.8 min."]}}